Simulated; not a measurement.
{"formula": "MgAg", "space_group": "Pm-3m", "property": "Bader charges", "method": {"name": "r²SCAN, with Bader's analysis of the density", "program": "our DFT code", "known_error": "In our tests on over 100 crystals, our DFT code's and VASP's mean charges of an element differed by 0.01 e in the median, and by about 0.3 e at most, in perchlorates, where our DFT code's match a calculation with all the electrons."}, "notes": ["A Bader charge is not an oxidation state: in a salt it's usually smaller, and in an alloy it also counts how the atoms share the space.", "Our own script averages the atoms' charges, and gives any maximum of the density on a bond between two like atoms of a non-metal or metalloid to those atoms.", "Electrons between the atoms, as in an electride, count as an atom's unless the density has a maximum there."], "values": {"mean_charges_e": {"Mg": 1.55, "Ag": -1.55}, "mean_basin_volumes_Å3": {"Mg": 6.3, "Ag": 29.8}}, "structure": {"cell": {"a": 3.304}, "sites": [["Mg", "1a", 0, 0, 0], ["Ag", "1b", 0.5, 0.5, 0.5]], "relaxed_in": "r²SCAN", "starting_structure": "a calculated one from the Open Quantum Materials Database"}, "ground_state": {"method": "r²SCAN", "program": "our DFT code", "energy_above_hull_meV_per_atom": 0, "magnetic_order": "none"}, "notes_on_the_results": {"notes": ["The remaining notes are on the crystal's structure and ground state.", "The crystal's relaxation began in space group Pmma with 4 atoms in the primitive cell, and ended within 0.03 Å of the higher symmetry of space group Pm-3m."]}, "run_times": {"this_property": ["Our DFT code, r²SCAN single point with Bader charges (2 atoms, 5,488 k-points): 5 s on 4 vCPUs (AMD EPYC)."]}}